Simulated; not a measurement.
{"formula": "RhBi2", "space_group": "P-1", "property": "Bader charges", "method": {"name": "r²SCAN+rVV10, with Bader's analysis of the density", "program": "our DFT code", "known_error": "In our tests on over 100 crystals, our DFT code's and VASP's mean charges of an element differed by 0.01 e in the median, and by about 0.3 e at most, in perchlorates, where our DFT code's match a calculation with all the electrons."}, "notes": ["Sites are numbered by element in the order of the structure's list, and are given only where an element's atoms differ by 0.05 e or more.", "A Bader charge is not an oxidation state: in a salt it's usually smaller, and in an alloy it also counts how the atoms share the space.", "Our own script averages the atoms' charges, and gives any maximum of the density on a bond between two like atoms of a non-metal or metalloid to those atoms.", "Electrons between the atoms, as in an electride, count as an atom's unless the density has a maximum there.", "The values leave out spin–orbit coupling.", "The remaining notes are on the crystal's structure and ground state.", "A real form can lie above another if it is made at high pressure or temperature. DFT can also misrank two forms, as r²SCAN puts rutile above anatase, and hcp Co above bcc."], "values": {"mean_charges_e": {"Rh": -0.6, "Bi": 0.3}, "charges_of_unlike_sites_e": {"Bi1": 0.25, "Bi2": 0.29, "Bi3": 0.33, "Bi4": 0.33}, "mean_basin_volumes_Å3": {"Rh": 19.1, "Bi": 28.6}}, "structure": {"cell": {"a": 6.799, "b": 7.055, "c": 7.086, "alpha": 104.74, "beta": 100.06, "gamma": 105.83}, "sites": [["Rh", "2i", 0.0423, 0.0385, 0.2149], ["Rh", "2i", 0.0436, 0.5959, 0.2177], ["Bi", "2i", 0.2186, 0.4349, 0.5116], ["Bi", "2i", 0.2378, 0.951, 0.5329], ["Bi", "2i", 0.2475, 0.8103, 0.9894], ["Bi", "2i", 0.2615, 0.3328, 0.0461]], "relaxed_in": "r²SCAN+rVV10", "starting_structure": "a measured one from the Crystallography Open Database"}, "ground_state": {"method": "r²SCAN+rVV10", "program": "our DFT code", "energy_above_hull_meV_per_atom": 20, "magnetic_order": "none"}, "notes_on_the_results": {"notes": ["The remaining notes are on the crystal's structure and ground state.", "The crystal lies 20 meV per atom above another structure of this formula, a measured one (COD 1540264) in space group P2_1/c."]}, "run_times": {"this_property": ["Our DFT code, r²SCAN+rVV10 single point with Bader charges (12 atoms, 336 k-points): 31 s on 16 vCPUs (AMD EPYC)."]}}